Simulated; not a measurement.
{"formula": "CsNiRuBr6", "space_group": "P312", "property": "relaxed structure and formation energy", "method": {"name": "r²SCAN+U+rVV10 (U = 2.4 eV on Ni)", "program": "dft", "known_error": "On oxides and halides with a U in our tests, it missed measured formation enthalpies by 0.03 eV per atom and volumes by 2% on average. Its competing phases and elements may have used any of our builds. Put on one zero, their energies agreed within 0.13 meV per atom in nine of ten, but about one magnetic run in fifty ended in another state."}, "notes": ["A learned potential took the relaxation's first steps, and DFT finished it. No distortion of lower symmetry was looked for, except any that an order of spins or orbitals brings, so the crystal may be unstable against one.", "The hull is built from a list of measured and predicted phases of these elements, in the same method. Most of those were relaxed by a learned potential and then loosely by DFT, which in a few left the potential's cell as it was.", "The energies of the metals with a U, and of O₂, F₂ and Cl₂, each have a shift that is fitted to measured formation enthalpies.", "Our list of phases has no other structure of this formula, so none was compared.", "Its gap is called direct or indirect in the zone of the magnetic cell, which is twice as large as the crystal's primitive cell and folds its bands.", "The calculation leaves out spin–orbit coupling, which is strong on Ru, and can change or remove the moments, and with them the order and any gap.", "r²SCAN+U+rVV10 can choose the wrong magnetic order, or give one to a crystal that really has none."], "caution": "Some of these results are doubtful; see the notes after them.", "values": {"formation_energy_eV_per_atom": -0.821, "energy_above_hull_meV_per_atom": 70, "band_gap_eV": 0.6, "gap_is_direct": true, "least_direct_gap_eV": 0.6, "density_g_per_cm3": 4.27, "volume_Å3_per_atom": 33.37, "magnetic_order": "antiferromagnetic", "kind_of_order_is_decided_in_this_method": true, "net_moment_μB_per_formula_unit": 0.0, "dimensions_of_bonding": 3, "is_polar": false, "nearest_neighbours_Å": {"Ru–Br": 2.51, "Ni–Br": 2.55, "Cs–Br": 3.55}, "neighbours": {"Cs": "6 Br at 3.55 Å", "Ni": "6 Br at 2.55 Å [NiBr₆ octahedron, angles 83 to 95°]", "Ru": "6 Br at 2.51 Å [RuBr₆ octahedron, angles 85 to 95°]", "Br": "1 Ru at 2.51 Å, 1 Ni at 2.55 Å (Ru–Br–Ni 96°) and 1 Cs at 3.55 Å"}, "shortest_distances_of_other_pairs_Å": {"Ni–Ru": 3.76}, "lowest_mixture_of_other_formulas": [{"formula": "Cs2RuBr6", "space_group": "Fm-3m", "share_of_atoms": 0.5, "formation_energy_eV_per_atom": -1.218, "structure_is_from": "Alexandria"}, {"formula": "NiBr2", "space_group": "R-3m", "share_of_atoms": 0.333, "formation_energy_eV_per_atom": -0.666, "structure_is_from": "the Materials Project"}, {"formula": "RuBr3", "space_group": "Pmmn", "share_of_atoms": 0.148, "formation_energy_eV_per_atom": -0.405, "structure_is_from": "the Materials Project"}, {"formula": "Ru", "share_of_atoms": 0.018}], "energy_above_that_mixture_meV_per_atom": 70}, "structure": {"cell": {"a": 6.507, "c": 8.192}, "sites": [["Cs", "1a", 0, 0, 0], ["Ni", "1d", "1/3", "2/3", 0.5], ["Ru", "1f", "2/3", "1/3", 0.5], ["Br", "6l", 0.3652, 0.0047, 0.3243]], "relaxed_in": "r²SCAN+U+rVV10 (U = 2.4 eV on Ni)", "before_relaxation": {"source": "a calculated one from the Alexandria database", "space_group": "P312", "cell": {"a": 6.639, "c": 8.274}, "sites": [["Cs", "1a", 0, 0, 0], ["Ni", "1d", "1/3", "2/3", 0.5], ["Ru", "1f", "2/3", "1/3", 0.5], ["Br", "6l", 0.3714, 0.0043, 0.3277]]}}, "notes_on_the_results": {"notes": ["Through its 6 Br, Ni shares edges with 3 Ru. Through its 6 Br, Ru shares edges with 3 Ni. That count leaves out Cs.", "The formation energy is relative to bcc Cs, Ni's fitted energy, hcp Ru and solid Br₂.", "In its magnetic order, a distortion strains the crystal by up to 0.4% and shifts atoms by up to 0.03 Å, which is averaged out in the structure that is given. Before that averaging, Ru has 6 Br (2 at 2.48 and 4 at 2.52 Å).", "Occupations of the d shells' natural orbitals, out of 1 for each spin, with U = 2.4 eV on Ni: Ni, majority 1.00 × 5 and minority 1.00 × 3, 0.20, 0.19.", "The crystal has moments on Ru, which has no U, and in our tests on such compounds the gap in r²SCAN+U+rVV10 was typically a third of HSE06's."]}, "run_times": {"relaxation_and_ground_state": ["The learned potential PET-OMat, first guess at the structure, which DFT may not use (9 atoms): 10 s on 4 vCPUs (AMD EPYC).", "r²SCAN+U+rVV10 single point, 7 runs (9 atoms, spin-polarised): from 25 s (100 k-points, light settings) to 60 s (48 k-points) on 4 vCPUs (Intel Xeon), summing to 5.2 min.", "r²SCAN+U+rVV10 single point, 3 runs (spin-polarised): from 29 s (18 atoms, 50 k-points, light settings) to 42 s (9 atoms, 294 k-points) on 16 vCPUs (Intel Xeon), summing to 1.7 min.", "r²SCAN+U+rVV10 search for the lowest filling of the orbitals (9 atoms, 12 k-points, spin-polarised, light settings): 6.7 min on 4 vCPUs (Intel Xeon).", "r²SCAN+U+rVV10 relaxation (9 atoms, 150 k-points, spin-polarised, 6 steps): 1.8 min on 16 vCPUs (Intel Xeon).", "r²SCAN+U+rVV10 single point, 5 runs (9 atoms, light settings): from 10 s (81 k-points) to 39 s (48 k-points, spin-polarised) on 4 vCPUs (Intel Xeon), summing to 2.0 min.", "r²SCAN+U+rVV10 single point, 11 runs (spin-polarised): from 16 s (18 atoms, 48 k-points, light settings) to 74 s (18 atoms, 72 k-points) on 16 vCPUs (Intel Xeon), summing to 6.5 min.", "r²SCAN+U+rVV10 relaxation, 2 runs (spin-polarised): 30 s (9 atoms, 63 k-points, 8 steps) and 86 s (18 atoms, 36 k-points, 5 steps) on 16 vCPUs (Intel Xeon).", "r²SCAN+U+rVV10 single point with band energies, 2 runs (18 atoms, 72 k-points, spin-polarised): 43 s (bands at 15 k-points) and 91 s (bands at 79 k-points) on 16 vCPUs (Intel Xeon).", "Together these used 4.7 vCPU-hours."]}}